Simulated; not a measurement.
{"formula": "CaMg2In8", "space_group": "C2/m", "property": "orbital make-up of the electronic states", "method": {"name": "r²SCAN, with Löwdin's projections of the states", "program": "our DFT code", "known_error": "In our tests on 61 crystals, our DFT code and VASP agreed within 0.05 eV on a centre and 1 point on a share nine times in ten, but another choice of orbitals often changes a share by 10 to 60% of itself, and typically moves a centre by 0.1 eV, or by 0.3 for an early metal's d and 0.7 for a metal's p."}, "notes": ["Our DFT code projects the states on free atoms' orbitals, made orthogonal by Löwdin's method, and our own script averages over energy, so counts and shares are approximate.", "A shell's centre is the mean energy of the middle 80% of its filled states, over all its element's atoms, and its marks are the means around their 10% and 90% points. Its count includes its share of the bonds, so a formally empty shell has one too.", "Energies are from the Fermi level, and states are counted down to −17 eV. A shell may have gaps between its marks, so its centre is a mean and needn't be a level. Weight in a distant band can pull a mark far out, and the centre too.", "Densities of states are of both spins, and are converged to about 5%, except beside narrow peaks and in dips. Those at the Fermi level are averaged over about 0.1 eV, so beside a steep edge they take in its tail.", "The rest of the states lies in shells that aren't named, such as most elements' outer s, or in no orbital, as between the atoms. Most metals' empty p shells aren't projected on, so their neighbours' counts and shares take in part of that weight.", "The empty d shell of Ca is projected on for the shares, and not for the counts.", "The d shell of Ca is wide enough to take in part of the neighbours' states, so its weight at the Fermi level can be too high.", "These states are calculated without spin–orbit coupling, which would split In 5p."], "values": {"filled_shells": {"In 5s": {"electrons_per_atom": 1.3, "centre_eV": -4.94, "lower_mark_eV": -8.4, "upper_mark_eV": -1.2}, "In 5p": {"electrons_per_atom": 2.1, "centre_eV": -3.16, "lower_mark_eV": -7.3, "upper_mark_eV": -0.6}}, "states_at_the_fermi_level_per_eV_per_atom": 0.39, "mean_states_per_eV_per_atom_in_ranges_from_the_fermi_level": {"−1.5 to 0 eV": 0.42, "−0.3 to 0 eV": 0.41, "0 to 0.3 eV": 0.4, "0 to 1.5 eV": 0.45}, "shares_at_the_fermi_level_percent": {"In 5p": 62, "In 5s": 20, "Ca 3d": 8, "the rest": 10}, "states_at_the_fermi_level_per_eV_per_atom_of_its_element": {"Ca 3d": 0.35, "In 5s": 0.11, "In 5p": 0.33}}, "structure": {"cell": {"a": 17.078, "b": 4.563, "c": 7.406, "beta": 107.96}, "sites": [["Ca", "2a", 0, 0, 0], ["Mg", "4i", 0.2707, 0, 0.3584], ["In", "4i", 0.0978, 0, 0.4677], ["In", "4i", 0.1844, 0, 0.9157], ["In", "4i", 0.3549, 0, 0.8036], ["In", "4i", 0.4511, 0, 0.2773]], "relaxed_in": "r²SCAN", "starting_structure": "a calculated one from the Alexandria database"}, "ground_state": {"method": "r²SCAN", "program": "our DFT code", "energy_above_hull_meV_per_atom": 43, "magnetic_order": "none"}, "notes_on_the_results": {"notes": ["Within 1.5 eV of the Fermi level the density of states, per eV and atom and averaged over about 0.1 eV, is highest (0.51) at +0.70 eV. Within 1.5 eV of the Fermi level it is lowest (0.38) at +0.30 eV."]}, "run_times": {"this_property": ["Our DFT code, r²SCAN single point with density of states, 2 runs (11 atoms, 320 k-points, 2,250-point k-mesh for the density of states): 70 to 80 s each on 16 vCPUs (AMD EPYC).", "Of these, the runs added for the analysis of the shells (methods run: r²SCAN) used 21 vCPU-minutes.", "Of these, the runs added for the analysis of the Fermi level (methods run: r²SCAN) used 19 vCPU-minutes.", "A calculation may also rest on runs that weren't added for it."]}}